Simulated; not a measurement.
{"formula": "Rb4OICl", "space_group": "Cmcm", "property": "refractive index and optical absorption", "method": {"name": "r²SCAN+rVV10 by independent particles, moved to HSE06's gap, without excitons, local fields, phonons or spin–orbit coupling", "program": "dft", "known_error": "In our tests on 54 crystals with direct gaps over 1.2 eV, it missed the refractive index measured below the gap by 3% on average, while Abbe numbers were about a quarter too high, and absorption near the edge was often only half the measured."}, "notes": ["If p, d or f levels of I form a band edge, spin–orbit coupling mixes them, which can brighten a weak or forbidden transition, though not one that parity forbids, and can shrink the spread between polarisations.", "The onsets share the error of HSE06's gap. In our tests on 150 semiconductors to which it gave 1 to 4 eV, HSE06 missed the measured gap by 0.3 eV on average, and was up to about 1 eV too narrow in ionic ones."], "caution": "The crystal's structure or ground state is in some doubt; see the notes after the results.", "structure": {"cell": {"a": 7.634, "b": 17.353, "c": 7.668}, "sites": [["Rb", "4c", 0, 0.0892, 0.25], ["Rb", "4c", 0, 0.3961, 0.25], ["Rb", "8d", 0.25, 0.25, 0], ["O", "4c", 0, 0.2436, 0.25], ["I", "4c", 0, 0.6014, 0.25], ["Cl", "4c", 0, 0.8843, 0.25]], "relaxed_in": "r²SCAN+rVV10", "starting_structure": "a calculated one from the Alexandria database"}, "values": {"refractive_index_at_long_wavelengths": 1.64, "electronic_permittivity": 2.69, "refractive_index_at_589_nm": 1.68, "refractive_index_at_589_nm_by_polarisation": {"along a": 1.66, "along b": 1.72, "along c": 1.66}, "birefringence_at_long_wavelengths": 0.033, "birefringence_at_589_nm": 0.056, "abbe_number": null, "onset_of_direct_absorption_at_1_per_μm_eV": 2.52, "onset_above_band_gap_eV": 0.64, "onset_of_direct_absorption_at_10_per_μm_eV": 5.73, "direct_absorption_at_589_nm_per_μm": 0.55, "efficiency_of_an_ideal_solar_cell_0.5_μm_thick_by_direct_absorption_percent": 12.6}, "ground_state": {"method": "r²SCAN+rVV10", "program": "dft", "energy_above_hull_meV_per_atom": 39, "magnetic_order": "none"}, "notes_on_the_results": {"notes": ["Every transition is moved up by 0.88 eV, which makes the least direct gap 1.88 eV, as in HSE06. That is also its band gap.", "The transition across r²SCAN+rVV10's least direct gap, at Γ, is weak: its Kane energy 2|p|²/m is 0.13 eV, as a mean over polarisations (0.20 along a, 0.00 along b and 0.19 along c). That is summed over the 2 transitions within about 0.03 eV of the lowest. No transition at that point up to 3.0 eV higher has a mean Kane energy of 1 eV.", "Direct absorption that is under 1 per μm, but can still matter in a thick piece, begins at the least direct gap of 1.88 eV.", "Some polarisation reaches 1 per μm at 2.44 eV, and at 3.51 eV all of them do, a spread of 1.07 eV. By axis, it is first reached at 3.37 eV along a, 2.44 eV along b and 3.51 eV along c.", "Up to 9 eV, the mean ε₂, smoothed by 0.1 eV, has peaks of 3.4 at 7.6 eV and 3.2 at 8.5 eV.", "Light of 589 nm lies above the direct gap, so the index there is the real part of a complex one, which we haven't tested and which can change fast with the wavelength. The mean index doesn't rise from 656 nm to 486, where it is 1.69 and 1.69, so it has no Abbe number.", "Sunlight (AM1.5G) offers 17.5 mA/cm² above the band gap of 1.88 eV, of which a film 500 nm thick on a mirror, with no reflection at its front, absorbs 8.8. With only the radiative loss of a perfect absorber with that gap, a film's efficiency would be 12.6%.", "The remaining notes are on the crystal's structure and ground state.", "At its size, the gap in r²SCAN+rVV10 is typically 20 to 40% too narrow, by our tests, and can be under half the real one."]}, "run_times": {"this_property": ["HSE06 single point with band energies (14 atoms, 36 k-points, bands at 1 k-point): 20 s on 32 vCPUs (Intel Xeon).", "r²SCAN+rVV10 single point with independent-particle optics (14 atoms, 72 k-points, 152 bands, k·p interpolation between the k-points): 2.2 min on 4 vCPUs (Intel Xeon).", "r²SCAN+rVV10 single point with independent-particle optics (14 atoms, 72 k-points, 1 k-point for the optics, 24 empty bands): 72 s on 4 vCPUs (Intel Xeon).", "Together these used 24 vCPU-minutes."]}}